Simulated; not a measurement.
{"step": "Ir(CH2CHCH2)(CO)* → Ir(CH2CHCH2)* + CO*", "face": "IrAl(110)", "about": "Part of a network of reactions for the thermal atomic layer deposition of IrAl on itself. The slab was cut from the crystal at rev-vdW-DF2's lattice (a = 3.006 Å), and is 6.5 Å thick, with its lowest 50% of atoms held and Al and Ir outermost. In rev-vdW-DF2 it had the lowest surface energy, by only 1 to 3%, of 8 endings of 5 low-index faces that aren't polar, each in its smallest cell, at chemical potentials midway between those of the film's equilibria with its two neighbouring solids. In rev-vdW-DF2's tests of this slab with Cl, CO and an adatom, a finer k-mesh than the energies' moved an energy of adsorption by up to 0.04 eV (2.2%), a wider cell (where the site was the same) by 0.02 eV (1.0%), and more held layers by 0.08 eV (4.1%), where the percentages are of those energies' mean size.", "method": "Plane-wave PAW DFT in our DFT code. rev-vdW-DF2 made the structures and vibrations, from starts that learned potentials proposed, and r²SCAN+rVV10, optB88-vdW and RPBE are single points on those structures. optB88-vdW is close kin to rev-vdW-DF2, so their agreement shows little, and RPBE has no dispersion, so it binds large fragments too weakly. A star marks what is adsorbed. Each fragment is alone in its cell on a clean face, where a film that grows is crowded and rough. Energies are electronic, with no zero-point energy unless they say so. The slab is Al32Ir32, with its lowest 32 atoms held, in a cell of 1.02 nm² by 25 Å, with a dipole correction. Its k-mesh is 2×2 shifted for structures and 3×3 for energies, which are extrapolated from a Gaussian smearing of 0.2 eV. Each energy had a search for lower electronic states. rev-vdW-DF2's also tested for a magnet, and the other methods have spin only where it found one. Wavenumbers are with the slab held still, so by the reduced mass the stretch of a bond to one of its atoms is too low, by up to about half where that atom is much the lighter. Reactants and products are each at their lowest found, and apart, from runs that aren't among those timed here. Atoms count as bonded within 1.22 times the sum of their covalent radii plus 0.1 Å, and hollows of different stacking aren't told apart.", "search": "The learned potential PET-MAD began 18 scans and 40 guesses with the bonds half made, and refined the lowest, which it also tried at 24 other places. Another learned potential climbed from 32 copies of the lowest tops. DFT tried 3 of the lowest paths, and a lower one may exist. Moves between sites and conformers are taken to be faster than the step. One calculator jumped between all these structures, which is the likely cause of any warning on its trajectory's energy.", "known_errors": ["Against 15 barriers of small molecules on Ru, Rh, Ir and NiAl, derived from measurements (three are those of functionals that match molecular beams, one of them RPBE), the mean absolute error was 0.41 eV (46% of the mean size) in rev-vdW-DF2, 0.50 (55%) in r²SCAN+rVV10, 0.35 (39%) in optB88-vdW and 0.16 (18%) in RPBE. On average rev-vdW-DF2 put the 7 from the gas 0.56 eV (77%) too low, the 5 splittings on the surface 0.29 eV (31%) too low and the 3 recombinations 0.28 eV (22%) too high. In rev-vdW-DF2, 29 differences between them of over 0.2 eV (0.87 on average) were 58% off, and 86% had the right sign. So rev-vdW-DF2 missed our pass mark (0.2 eV and 25%, with differences under 50% off and 85% right in sign). RPBE met it. Trends between faces are barely tested. No measured case had a halogen, a precursor or a large ligand, or was on Mo or a silicide.", "In all 26 whole reactions that were checked against tabulated enthalpies (of metal halides, carbonyls and RuO₄), all four methods put the way from the gaseous precursor to the film too far uphill, by a mean 1.6 to 1.9 eV a molecule (47% to 57% of the mean size). Their spread doesn't show this error, and how it's shared among the steps is unknown.", "A random 162 steps were searched again on PET-MAD alone, about three times as hard and from another seed. In rev-vdW-DF2 its top was over 0.1 eV lower (about 14% of a typical barrier) in 24, and that much higher in 11. Only 10 of the lower ones were converged saddles that lead to the products, and those were at most 0.5 eV lower.", "As a test of the program alone, VASP made r²SCAN+rVV10 single points on the same structures for 1099 steps of smaller fragments without spin. Its barriers differed from our DFT code's by a mean 0.004 eV (0.6% of their mean size), and by at most 0.03."], "outcome": "The top is a saddle that was converged on DFT's forces, with a negative curvature along its mode. DFT relaxations from its two sides gave the structures before and after it. Those could stop at 0.05 eV/Å, so either may be a shelf and no true minimum.", "top_above_the_reactants_eV": {"rev-vdW-DF2": 0.61, "r²SCAN+rVV10": 0.68, "optB88-vdW": 0.57, "RPBE": 0.59, "range": "0.11 eV, 18% of their mean size (0.11 eV without RPBE)"}, "reaction_energy_eV": {"rev-vdW-DF2": 0.01, "r²SCAN+rVV10": -0.04, "optB88-vdW": 0.0, "RPBE": -0.13, "range": "0.14 eV, of values near zero (0.05 eV without RPBE)", "signs": "too near zero to tell"}, "rates": {"about": "By transition-state theory, at kT/h over the highest in free energy of the top and the two sides, with no tunnelling, diffusion or count of equivalent paths. Where two fragments meet, a constant is per site, and is to be multiplied by both coverages. The adsorbate's atoms vibrate harmonically on a rigid slab, with imaginary modes and those under 50 cm⁻¹ raised to that, which understates the entropy of what is loosely bound.", "°C": [200, 300, 400], "forward": {"rev-vdW-DF2_zero_point_change_to_the_top_eV": -0.01, "rev-vdW-DF2_prefactor_over_the_top_at_300_°C_per_s": "2.7e+12", "log10_rate_constant_per_s": {"rev-vdW-DF2": [6.0, 7.1, 7.9], "r²SCAN+rVV10": [5.2, 6.5, 7.4], "optB88-vdW": [6.4, 7.5, 8.2], "RPBE": [6.3, 7.4, 8.1], "range": [1.2, 1.0, 0.8], "range_without_RPBE": [1.2, 1.0, 0.8]}}, "backward": {"rev-vdW-DF2_zero_point_change_to_the_top_eV": -0.01, "rev-vdW-DF2_prefactor_over_the_top_at_300_°C_per_s": "1.6e+12", "log10_rate_constant_per_s": {"rev-vdW-DF2": [6.0, 7.1, 7.8], "r²SCAN+rVV10": [4.6, 6.0, 6.9], "optB88-vdW": [6.2, 7.2, 8.0], "RPBE": [4.7, 6.1, 7.0], "range": [1.6, 1.2, 1.1], "range_without_RPBE": [1.6, 1.2, 1.1]}}}, "in_rev-vdW-DF2": {"apart": {"Ir(CH2CHCH2)(CO)*": "Ir to 2 Al and 2 Ir; C to 1 Ir", "Ir(CH2CHCH2)*": "Ir to 2 Al and 1 Ir", "CO*": "C to 1 Ir"}, "along_the_path": {"before": {"eV_against_the_top_on_the_structures_mesh": -0.4, "parting_Ir1–C10_Å": 1.97, "bonded": "Ir to 1 Al and 2 Ir; C to 1 Ir"}, "top": {"eV_against_the_top_on_the_structures_mesh": 0.0, "parting_Ir1–C10_Å": 2.41, "bonded": "Ir to 2 Al and 1 Ir; C to 1 Ir"}, "after": {"eV_against_the_top_on_the_structures_mesh": -0.52, "parting_Ir1–C10_Å": 3.62, "bonded": "Ir to 2 Al and 1 Ir; C to 1 Ir"}}, "at_the_top": {"bonds_to_the_slab_Å": {"Ir1–Al(s)": [2.39, 2.75], "Ir1–Ir(s)": [2.56], "C10–Ir(s)": [1.93]}, "own_bonds_Å": {"Ir1–C2": 2.13, "Ir1–C5": 2.14, "C2–C5": 1.44, "Ir1–C7": 2.24, "C5–C7": 1.42, "Ir1–C10": 2.41, "C10–O11": 1.18}, "bader_charge_e": -0.84, "bader_charges_e": {"Ir1": -0.5, "C2": -0.12, "C5": -0.08, "C7": -0.09, "C10": 0.82, "O11": -1.11}, "work_function_eV": {"clean": 5.22, "with_it": 4.81}, "d_band_centre_of_the_bonded_atoms_when_clean_eV": -1.69, "largest_move_of_a_slab_atom_Å": 0.28, "wavenumbers_cm-1": "139i 59 68 74 108 126 144 150 283 326 379 421 427 455 554 777 784 906 914 942 968 1001 1166 1208 1370 1442 1465 1847 3013 3030 3071 3095 3118", "structure_Å": "Ir1 0.00 0.00 1.78; C2 1.35 0.43 3.37; H3 1.30 1.45 3.77; H4 2.36 0.08 3.13; C5 0.37 -0.53 3.82; H6 -0.44 -0.25 4.49; C7 0.36 -1.76 3.12; H8 -0.47 -2.46 3.29; H9 1.29 -2.21 2.78; C10 -2.26 -0.83 1.92; O11 -2.69 -0.81 3.02; Al(s) 1.85 1.23 0.16; Al(s) 0.33 -1.38 -0.14; Ir(s) -0.72 1.38 -0.25; Ir(s) -2.36 -1.12 0.02"}}, "run_times": ["a search for a fragment's poses with the learned potential PET-MAD (75 atoms): 250 s on 16 vCPUs (AMD EPYC).", "a search for a step's saddles with the learned potential PET-MAD (75 atoms): 1,084 s on 16 vCPUs (Intel Xeon).", "rev-vdW-DF2 search for a saddle and its ends in our DFT code, with the learned potential PET-MAD choosing the steps (75 atoms): 829 s on 16 vCPUs (Intel Xeon).", "rev-vdW-DF2 relaxation of a slab in our DFT code (64 atoms): 18 s on 16 vCPUs (AMD EPYC).", "rev-vdW-DF2 single point on a slab in our DFT code, with a search for lower electronic states, 3 runs (64 to 75 atoms): 13 to 406 s each on 16 vCPUs (AMD EPYC, Intel Xeon).", "r²SCAN+rVV10 single point on a slab in our DFT code, with a search for lower electronic states, 2 runs (64 to 75 atoms): 79 to 181 s each on 16 vCPUs (AMD EPYC, Intel Xeon).", "optB88-vdW single point on a slab in our DFT code, with a search for lower electronic states, 2 runs (64 to 75 atoms): 30 to 151 s each on 16 vCPUs (AMD EPYC, Intel Xeon).", "RPBE single point on a slab in our DFT code, with a search for lower electronic states, 2 runs (64 to 75 atoms): 19 to 30 s each on 16 vCPUs (AMD EPYC).", "searches for saddles and their ends with a learned potential, and not DFT (75 atoms): 29 s on one shared H100.", "rev-vdW-DF2 force constants of an adsorbate by finite differences in our DFT code, 2 runs (75 atoms): 317 to 494 s each on 16 vCPUs (AMD EPYC)."]}